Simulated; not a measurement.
{"formula": "W2AlB", "space_group": "P6_3/mmc", "property": "electric field gradients and quadrupole couplings", "method": {"name": "r²SCAN", "program": "dft", "known_error": "In our tests on 74 crystals, 83 quadrupole couplings of various elements lay typically 10% from the measured ones, and within 25% four times in five, though small ones can be far off."}, "notes": ["The gradients are for atoms at rest. Vzz is the tensor's principal value of largest size. A coupling is the size of eQVzz/h, for the isotope's tabulated quadrupole moment Q (Stone, IAEA, INDC(NDS)-0833, 2021).", "Spin–orbit coupling is left out, which can move the gradients at and beside W. In our tests it moved some heavy elements' by next to nothing, and Bi's in Bi₂Se₃ by over half.", "We haven't compared a gradient at W with measurement, so the known error doesn't cover it."], "caution": "Some of these results are doubtful; see the notes after them.", "values": {"sites": {"W": {"Vzz_1e21_V_per_m2": 10.1, "asymmetry": 0.0}, "Al": {"Vzz_1e21_V_per_m2": -3.58, "asymmetry": 0.0, "Vzz_axis": "along c", "isotope": "27Al", "quadrupole_coupling_size_MHz": 12.7, "highest_NQR_line_MHz": 3.8}, "B": {"Vzz_1e21_V_per_m2": -0.06, "asymmetry": 0.0, "isotope": "11B", "quadrupole_coupling_size_MHz": 0.057, "highest_NQR_line_MHz": 0.028}}}, "structure": {"cell": {"a": 3.058, "c": 13.389}, "sites": [["W", "4f", "1/3", "2/3", 0.5919], ["Al", "2c", "1/3", "2/3", 0.25], ["B", "2a", 0, 0, 0]], "relaxed_in": "r²SCAN", "starting_structure": "a calculated one from the Open Quantum Materials Database"}, "ground_state": {"method": "r²SCAN", "program": "dft", "energy_above_hull_meV_per_atom": 123, "magnetic_order": "none"}, "notes_on_the_results": {"notes": ["By Löwdin's projections, Al's p orbital along the axis of Vzz holds 0.92 electrons, and the two across it 0.68 each on average. These counts move charge from anions to cations, so they compare only between sites with like neighbours, and to about 0.03 electron. In our tests such counts followed large changes of a gradient, but not always those of about 10%.", "At W and B, a coarser mesh of k-points may change the gradient by up to a quarter, or by 0.04 × 10²¹ V/m² where it is small."]}, "run_times": {"this_property": ["r²SCAN single point with electric field gradients (8 atoms, 4,374 k-points): 5 s on 16 vCPUs (AMD EPYC).", "r²SCAN single point with electric field gradients (8 atoms, 2,205 k-points): 8 s on 4 vCPUs (AMD EPYC).", "r²SCAN single point (8 atoms, 1,024 k-points): 5 s on 4 vCPUs (AMD EPYC).", "Together these used 2.2 vCPU-minutes."]}}